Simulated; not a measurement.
{"formula": "K2Mn3S4", "space_group": "P2/c", "property": "lattice thermal conductivity", "of": {"temperature_K": 600}, "method": {"name": "the phonons' Boltzmann equation with three-phonon, four-phonon and isotope scattering but none by spins, and wave-like tunnelling between branches, on forces from r²SCAN", "program": "The DFT code, phono3py 4.13 and FourPhonon 1.3, with our own scripts for the force constants", "known_error": "In our tests near 300 K, some in PBEsol, crystals that were too anharmonic for this method or had imaginary modes came out at 0.3 to 4 times the measured value."}, "notes": ["The crystal is taken as perfectly ordered, and any mixing of its elements on one kind of site, as in a solid solution, would usually lower the conductivity, and greatly if their masses differ widely.", "The forces are those of the antiferromagnetic state that was calculated, at 0 K. Heat that the spins carry is left out, and so is their scattering of phonons. That scattering would lower the lattice's part, above all where the spins are disordered. In our test at 300 K, MnF₂, MnO and MnTe, and NiO and Fe₂O₃ with a U, came out at 0.7 to 1.4 times their measured conductivities, but Cr₂O₃ at 3.4 times.", "An element's sites are numbered in the order in which the structure lists them.", "Wavevectors q are in the reciprocal axes of the conventional cell.", "The remaining notes are on the crystal's structure and ground state.", "r²SCAN can choose the wrong magnetic order, or give one to a crystal that really has none."], "caution": "Some of these results are doubtful; see the notes after them.", "structure": {"cell": {"a": 7.211, "b": 5.718, "c": 11.077, "beta": 112.48}, "sites": [["K", "2a", 0, 0, 0], ["K", "2e", 0, 0.4872, 0.25], ["Mn", "2f", 0.5, 0.7504, 0.25], ["Mn", "4g", 0.4994, 0.2499, 0.0134], ["S", "4g", 0.291, 0.0236, 0.8307], ["S", "4g", 0.2912, 0.4756, 0.5653]], "relaxed_in": "r²SCAN", "starting_structure": "a calculated one from the Materials Project"}, "values": {"conductivity_W_per_m_K": null}, "ground_state": {"method": "r²SCAN", "program": "dft", "energy_above_hull_meV_per_atom": 0, "magnetic_order": "antiferromagnetic"}, "notes_on_the_results": {"notes": ["The conductivity isn't settled, since in displacements as large as thermal motion's at 600 K the cubic forces are 32.7% of the harmonic ones, and we trust force constants of the lattice at rest only up to 30%. Its phonons' widths are on average 7.3% of their frequencies. The fitted force constants give no imaginary phonon.", "The solution itself came to 0.67 W/(m K), as a mean over directions. That and the figures below may be far off, and count as no values. In our tests, crystals that were too anharmonic mostly came out at 0.4 to 0.9 times their measured conductivities, but CuI at 4 times. The force constants were fitted to the forces in 78 randomly displaced supercells, with Born charges found by perturbation theory with PBEsol+U, on the crystal as relaxed in that, with a U of 3.9 eV on Mn.", "By direction, the solution came to 0.50 W/(m K) along a, 0.81 along b and 0.75 along c, and its principal values are 0.44, 0.75 and 0.81. The lowest lies 3° from the normal to b and c.", "The heat capacity is 1.73 MJ/(m³ K). In displacements as large as classical thermal motion's, the cubic forces are 33% of the harmonic ones. The strongest bonds set that figure, which says little of a loosely held atom. Over all the modes, most of which carry little heat, the phonons' widths are on average 7.3% of their frequencies, and would be 3.8% without four-phonon scattering. Four-phonon collisions make 29% of the scattering of those that carry the heat.", "Half of the heat is carried by phonons below 41 cm⁻¹, and nine tenths below 147, in a spectrum that reaches 344 and whose widest gap runs from 241 to 275. Half is carried by free paths of over 5.3 nm, in modes that hold 0.79% of the heat capacity. Half is carried by phonons that are faster than 2.3 km/s, and half by those that live longer than 2.1 ps. These medians follow whichever modes still carry the heat, so more scattering can raise them.", "By frequency, in steps of 20 cm⁻¹ from zero, the shares of the heat are 12, 33, 22, 10, 4, 4, 3, 4 and 3%, with 4% above 180. By branch, counted from the lowest at each wavevector, the first 6 carry 12, 30, 22, 3, 4 and 2%, and the other 48 together 27%.", "These are the 8 modes with the largest shares of the heat on this mesh of 315 wavevectors, each with its number of equivalent wavevectors, its frequency, speed and lifetime, and their joint share: branch 2 at q = (0, 1/9, 0), ×2, 18 cm⁻¹, 2.8 km/s, 21 ps, 4.3%; branch 2 at q = (1/7, 1/9, 0), ×4, 25 cm⁻¹, 2.6 km/s, 12 ps, 3.6%; branch 3 at q = (0, 1/9, 1/5), ×4, 41 cm⁻¹, 4.3 km/s, 4.4 ps, 3.5%; branch 3 at q = (1/7, 0, 0), ×2, 30 cm⁻¹, 4.1 km/s, 7.3 ps, 3.2%; branch 3 at q = (0, 1/9, 0), ×2, 28 cm⁻¹, 4.1 km/s, 7.2 ps, 3.2%; branch 2 at q = (0, 0, 1/5), ×2, 17 cm⁻¹, 2.7 km/s, 13 ps, 2.5%; branch 3 at q = (0, 0, 1/5), ×2, 27 cm⁻¹, 4.1 km/s, 5.3 ps, 2.2%; branch 2 at q = (1/7, 1/9, 1/5), ×4, 34 cm⁻¹, 2.5 km/s, 9.5 ps, 2.2%. The modes nearest Γ also stand for the longer waves that the mesh misses, so their shares, and those of the lowest frequencies, depend on the mesh. The four-phonon rates are sampled at random, so the lifetime and share of a mode that is scattered mostly that way can be far off.", "It would be 39% higher without four-phonon scattering, the same with one isotope of each element, and the same by relaxation times. Tunnelling between modes gives 35% of it, or 0.23 W/(m K), which is left out of the shares of the heat above. Our own correction for the longest sound waves, which phono3py's mesh samples poorly, gives 10% of the conductivity. In grains of 100 nm, whose walls scatter every phonon, it is 0.62 W/(m K), or 93% as much. That includes 0.23 W/(m K) of tunnelling, which was calculated again with the walls' scattering added to the modes' widths. Of the heat in those grains, tunnelling aside, half is carried below 46 cm⁻¹ and nine tenths below 150, and the lowest three branches carry 60%. With tunnelling, the conductivity within such a grain is 0.46 W/(m K) along a, 0.74 along b and 0.70 along c. Tunnelling isn't calculated again for the mean values without four-phonon scattering and with one isotope of each element, but is held at 0.23 W/(m K).", "By the fitted force constants, the lowest optical mode at Γ is 64 cm⁻¹, with 66% of its kinetic energy on K (56% on K1 and 10% on K2), 21% on Mn (20% on Mn2) and 13% on S; and the lowest mode of the waves that double the cell, at q = (1/2, 0, 0), is 29 cm⁻¹, moving the atoms mostly along b, with 57% of its kinetic energy on Mn (37% on Mn2 and 20% on Mn1) and 42% on S (21% on S1 and 21% on S2). Under 40 cm⁻¹ the fit can be off by tens of cm⁻¹, and can hide a weak instability. A mode can be low because its atoms are heavy, so these shares needn't show which atom is held most loosely.", "At 600 K its phonons are strongly damped. Heat then also shifts their frequencies, which is left out, and can change the value by a third or more.", "A separate calculation of its harmonic spectrum, by frozen waves, found no imaginary mode at its own wavevectors.", "The remaining notes are on the crystal's structure and ground state.", "Without a U, the gap in r²SCAN of a compound with moments on an open d shell can be several times too narrow."]}, "run_times": {"this_property": ["Drawing of randomly displaced supercells: 1 s on 4 vCPUs (AMD EPYC).", "r²SCAN single point, 82 runs (spin-polarised): from 18 s (54 atoms, 2×2×2 k-mesh) to 94 s (90 atoms, 12 k-points) on 16 vCPUs, summing to 59 min.", "PBEsol+U single point (18 atoms, 24 k-points, spin-polarised): 22 s on 4 vCPUs (AMD EPYC).", "PBEsol+U single point (18 atoms, 96 k-points, spin-polarised): 21 s on 16 vCPUs (AMD EPYC).", "PBEsol+U relaxation (18 atoms, 24 k-points, spin-polarised, 5 steps): 9 s on 16 vCPUs (AMD EPYC).", "PBEsol+U single point with band energies, 2 runs (18 atoms, 96 k-points, spin-polarised): 24 s (bands at 16 k-points) and 37 s (bands at 64 k-points) on 16 vCPUs (AMD EPYC).", "PBEsol+U DFPT permittivity and Born charges with their ground state (18 atoms, 36 k-points, further k-points of its own for the field's response, spin-polarised): 77 s on 16 vCPUs (AMD EPYC).", "phono3py and FourPhonon, phonon Boltzmann transport with three-phonon scattering and randomly sampled four-phonon processes, after a fit of force constants to given forces (18 atoms, 315 three-phonon q-points): 3.3 min on 16 vCPUs (AMD EPYC).", "Together these used 17 vCPU-hours."]}}